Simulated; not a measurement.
{"formula": "Sr2Zn7F18", "space_group": "P-1", "property": "orbital make-up of the electronic states", "method": {"name": "r²SCAN, with Löwdin's projections of the states", "program": "our DFT code", "known_error": "In our tests on 61 crystals, our DFT code and VASP agreed within 0.05 eV on a centre and 1 point on a share nine times in ten, but another choice of orbitals often changes a share by 10 to 60% of itself, and typically moves a centre by 0.1 eV, or by 0.3 for an early metal's d and 0.7 for a metal's p."}, "notes": ["Our DFT code projects the states on free atoms' orbitals, made orthogonal by Löwdin's method, and our own script averages over energy, so counts and shares are approximate.", "A shell's centre is the mean energy of the middle 80% of its filled states, over all its element's atoms, and its marks are the means around their 10% and 90% points. Its count includes its share of the bonds, so a formally empty shell has one too.", "What a shell has below the lowest energy that is counted, as in the 2s bands of N, O and F, is left out, so its count can be short.", "In our tests against measurement (in arXiv:1505.05245 and arXiv:2007.11150), r²SCAN put the d states of Zn and Cd 1.6 to 3.2 eV too high.", "Energies are from the valence-band top, and states are counted down to −12 eV, or −17 for Zn 3d. A shell may have gaps between its marks, so its centre is a mean and needn't be a level. Weight in a distant band can pull a mark far out, and the centre too.", "The shares of the highest filled and the lowest empty state are means over any states that are degenerate with them. Those within 0.3 eV can differ, since a flatter band nearby can outweigh that state.", "The empty d shell of Sr is projected on for the shares, and not for the counts.", "The d shell of Sr is wide enough to take in part of the neighbours' states, so its weight in the filled states can be too high.", "The remaining notes are on the crystal's structure and ground state.", "The gap of a halide in r²SCAN is typically 25 to 35% too narrow, by our tests."], "caution": "Some of these results are doubtful; see the notes after them.", "structure": {"cell": {"a": 6.853, "b": 7.215, "c": 7.392, "alpha": 94.55, "beta": 93.98, "gamma": 115.88}, "sites": [["Sr", "2i", 0.3188, 0.7005, 0.1262], ["Zn", "1a", 0, 0, 0], ["Zn", "2i", 0.1817, 0.3779, 0.7017], ["Zn", "2i", 0.1994, 0.8728, 0.6769], ["Zn", "2i", 0.392, 0.2738, 0.375], ["F", "2i", 0.0696, 0.286, 0.9367], ["F", "2i", 0.0829, 0.1169, 0.2687], ["F", "2i", 0.1175, 0.7666, 0.4179], ["F", "2i", 0.1218, 0.616, 0.7956], ["F", "2i", 0.2975, 0.0215, 0.9495], ["F", "2i", 0.3116, 0.1806, 0.627], ["F", "2i", 0.313, 0.5107, 0.475], ["F", "2i", 0.4858, 0.0617, 0.3097], ["F", "2i", 0.4939, 0.5556, 0.8296]], "relaxed_in": "r²SCAN", "starting_structure": "a guess, made by putting other elements into another crystal's structure, and relaxing or resizing it with learned potentials"}, "values": {"filled_shells": {"Zn 3d": {"electrons_per_atom": 10.0, "centre_eV": -2.86, "lower_mark_eV": -4.6, "upper_mark_eV": -0.7}, "F 2p": {"electrons_per_atom": 5.8, "centre_eV": -2.64, "lower_mark_eV": -4.8, "upper_mark_eV": -0.7}}, "shares_within_0.3_eV_of_the_valence_band_top_percent": {"F 2p": 60, "Zn 3d": 40, "the rest": 1}, "shares_within_0.3_eV_of_the_conduction_band_bottom_percent": {"F 2p": 6, "the rest": 94}, "shares_of_the_highest_filled_state_percent": {"F 2p": 61, "Zn 3d": 38, "the rest": 1}, "shares_of_the_lowest_empty_state_percent": {"F 2p": 4, "the rest": 96}}, "ground_state": {"method": "r²SCAN", "program": "our DFT code", "energy_above_hull_meV_per_atom": 21, "magnetic_order": "none"}, "notes_on_the_results": {"notes": ["The rest of the states lies in shells that aren't named, such as most elements' outer s, or in no orbital, as between the atoms. At the conduction-band bottom it is so large that the named shells are a poor description. Most metals' empty p shells aren't projected on, so their neighbours' counts and shares take in part of that weight."]}, "run_times": {"this_property": ["Our DFT code, r²SCAN single point with density of states, 2 runs (27 atoms, 4×4×4 k-mesh, 648-point k-mesh for the density of states): 84 s to 2.0 min each on 16 vCPUs.", "Of these, the runs added for the analysis of the shells (methods run: r²SCAN) used 31 vCPU-minutes.", "Of these, the runs added for the analysis of the band edges (methods run: r²SCAN) used 22 vCPU-minutes.", "A calculation may also rest on runs that weren't added for it."]}}